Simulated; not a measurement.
{"formula": "FeCo6Pt12", "space_group": "R-3", "property": "magnetic ground state among collinear orders", "method": {"name": "r²SCAN", "program": "dft", "known_error": "On metals of V to Ni other than oxides and halides in our tests, it told rightly whether a magnet has a net moment or is an antiferromagnet in 82 of 96, made strong magnets' net moments 14% too large on average, and gave moments to 13 of 22 that have no magnetic order. Its competing phases and elements may have used any of our builds. Put on one zero, their energies agreed within 0.13 meV per atom in nine of ten, but about one magnetic run in fifty ended in another state."}, "notes": ["The moments are spins alone, and a site's is that within a sphere whose radius is about 0.4 of its atom's shortest bond.", "A label such as Pt1 counts that element's sites, in the structure's order.", "The values with spin–orbit coupling rest on a further run, with no atom moved and the spins started along c. All the others leave it out.", "Moments that are too large can reverse the polarisation's sign, as they do in iron.", "r²SCAN puts the magnetic metals Cr, Fe and Co too low in energy beside many of their compounds, so one that has been made can seem unstable, most of all where that element is among its competing phases.", "In our tests r²SCAN made most magnetic metals' net moments too large, a few by over half. A weak moment can be several times too large, and even a large one may not be real."], "caution": "Some of these results are doubtful; see the notes after them.", "structure": {"cell": {"a": 11.804, "c": 6.63}, "sites": [["Fe", "3a", 0, 0, 0], ["Co", "18f", 0.0354, 0.2864, 0.3302], ["Pt", "18f", 0.0125, 0.1402, 0.6656], ["Pt", "18f", 0.0669, 0.5566, 0.6724]], "relaxed_in": "r²SCAN", "starting_structure": "a calculated one from the Alexandria database"}, "values": {"magnetic_order": "ferromagnetic", "kind_of_order_is_decided_in_this_method": true, "net_moment_μB_per_formula_unit": 19.82, "magnetisation_T": 0.87, "site_moments_μB": {"Fe": 3.42, "Co": 2.22, "Pt1": 0.34, "Pt2": 0.34}, "spin_polarisation_at_fermi_level_percent": -35, "with_spin_orbit": {"sizes_of_spin_moments_μB": {"Fe": 3.41, "Co": 2.21, "Pt": 0.33}, "net_spin_moment_μB_per_formula_unit": 19.55}, "without_it_on_the_same_k_points": {"sizes_of_spin_moments_μB": {"Fe": 3.43, "Co": 2.23, "Pt": 0.34}, "net_spin_moment_μB_per_formula_unit": 19.9}, "list_of_orders": [{"order": "parallel spins", "energy_meV_per_magnetic_atom": 0}, {"order": "Co opposed to Fe (spins opposed in none of the Co–Co pairs at 2.65 Å, none at 2.72 Å and all of the Co–Fe pairs at 3.87 Å)", "energy_meV_per_magnetic_atom": 74}, {"order": "spins opposed in 1/3 of the Co–Co pairs at 2.65 Å, 1/3 at 2.72 Å and 1/3 of the Co–Fe pairs at 3.87 Å", "energy_meV_per_magnetic_atom": 125}, {"order": "spins opposed in all of the Co–Co pairs at 2.65 Å, all at 2.72 Å and half of the Co–Fe pairs at 3.87 Å", "energy_meV_per_magnetic_atom": 158}]}, "ground_state": {"method": "r²SCAN", "program": "dft", "energy_above_hull_meV_per_atom": 43}, "notes_on_the_results": {"notes": ["By their coarse meshes of k-points, the list's energies can be several meV off.", "The polarisation is averaged over about 0.1 eV, and is negative since it favours the minority spin.", "This is the lowest state found from 12 collinear starts. The list's distances and energies, per Fe or Co atom, are from rougher runs with fewer k-points, on the structure relaxed from parallel spins. With the two compared states relaxed and with the full k-points, the best other state lies 71 meV per Fe or Co atom higher. The list leaves out further states, from +125 up."]}}